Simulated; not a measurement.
{"formula": "LiGaSi2O6", "space_group": "C2/c", "property": "point defect", "of": {"defect": "Li on Ga's site"}, "method": {"name": "r²SCAN supercell at one k-point, searched from several starting structures in PBEsol, corrected for its size, and set against HSE06's band edges", "program": "VASP 6.6.1, with our DFT code for the band edges and the permittivity, and pydefect 0.10.1 for the correction"}, "notes": ["Charges from +2 to −2 were calculated, in a supercell of 80 atoms whose images lie 9.6 Å apart. There, at one mean-value k-point, away from Γ, VASP relaxed 19 defect structures with PBEsol, and then, with r²SCAN, the best at each charge that the defect held. A relaxation stops, often at its first step in the second functional, once it is predicted to gain under 4 meV more in the first or 8 meV in the second, and that gain is counted. One that runs out of steps may have up to 50 meV left. The size correction (after Kumagai and Oba) uses a static permittivity of 7.3 to 9.6 by axis.", "The remaining notes are on the crystal's structure and ground state.", "The gap in r²SCAN is typically 20 to 30% too narrow, by our tests."], "caution": "Some of these results are doubtful; see the notes after them.", "structure": {"cell": {"a": 9.563, "b": 8.594, "c": 5.274, "beta": 110.34}, "sites": [["Li", "4e", 0, 0.243, 0.25], ["Ga", "4e", 0, 0.5987, 0.25], ["Si", "8f", 0.2026, 0.0912, 0.7383], ["O", "8f", 0.114, 0.4159, 0.1444], ["O", "8f", 0.133, 0.2616, 0.6707], ["O", "8f", 0.1432, -0.0034, 0.4537]], "relaxed_in": "r²SCAN", "starting_structure": "a measured one from the Crystallography Open Database"}, "values": {"host_band_gap_eV": 6.51, "stable_charges": null, "transition_levels": [{"charges": "+1/-1", "above_valence_band_eV": null, "below_conduction_band_eV": null}, {"charges": "-1/-2", "above_valence_band_eV": 2.04, "below_conduction_band_eV": 4.47}], "formation_energy_with_fermi_level_at_valence_band_top_eV": {"+1": 4.65, "-1": 5.59, "-2": 7.63}, "formation_energy_with_fermi_level_in_mid_gap_eV": 1.12, "growth_for_these_energies": {"favours_the_defect": "most", "chemical_potentials_from_elements_at_0_K_eV": {"Li": -3.14, "Ga": -3.78}, "in_equilibrium_with": ["the phases into which the crystal would decompose, in its place", "O₂ gas at 1000 K and 1 bar", "solid SiO₂ from the Materials Project", "solid LiGaSiO₄ from the Materials Project", "solid Li₂Si₂O₅ from the Materials Project"]}, "opposite_growth": {"chemical_potentials_from_elements_at_0_K_eV": {"Li": -2.04, "Ga": 0.0}, "in_equilibrium_with": ["the phases into which the crystal would decompose, in its place", "solid SiO₂ from the Materials Project", "solid LiGaSiO₄ from the Materials Project", "solid GaO from our own calculations"], "adds_to_formation_energy_eV": 2.67}, "unpaired_electrons": {"+1": 1, "-1": 1, "-2": 0}, "capture_of_a_carrier": {"charge_before": -1, "captures": "electron", "zero_phonon_line_eV": 4.47, "relaxation_energy_eV": 1.23, "mean_phonon_energy_meV": 86, "huang_rhys_factor": 14.3, "classical_barrier_to_nonradiative_capture_eV": 2.13, "emission_peak_if_radiative_eV": 3.24, "emission_width_at_300_K_eV": 0.8}}, "ground_state": {"method": "r²SCAN", "program": "our DFT code", "energy_above_hull_meV_per_atom": 13, "magnetic_order": "none"}, "notes_on_the_results": {"notes": ["The perfect crystal gains by a distortion that a defect or a carrier set off in another calculation, so it is probably unstable at 0 K, and these numbers are for the undistorted form.", "Aligned by the mean electrostatic potential, HSE06's valence-band top lies 0.85 eV below r²SCAN's, and its conduction-band bottom 0.29 eV above r²SCAN's, whose gap is 5.38 eV with the supercell's settings. Unless it is said below, a deep level stays put while those edges move, so its depth changes by that edge's shift.", "At a charge of −2, it has 6 O at 1.95 to 2.31 Å, where Ga had 6 O at 1.90 to 2.09 Å. At a charge of −1, with one unpaired electron and 84% of the atoms' spin on two O, it has 6 O at 1.97 to 2.12 Å, where Ga had 6 O at 1.90 to 2.09 Å. At a charge of +1, with one unpaired electron and 68% of the atoms' spin on one O, it has 4 O at 1.87 to 2.00 Å, where Ga had 6 O at 1.90 to 2.09 Å (of which 2 O are now 2.34 to 2.45 Å away), and lies 0.5 Å off the site, and 2 O atoms have moved 0.9 Å off their sites, and two O have formed a bond of 1.51 Å.", "These energies put the crystal 13 meV per atom above its competing phases of other formulas, which is within the functional's error, so it is taken as level with them, which narrows the chemical potentials' range or fixes them.", "At a charge of −1 the defect can capture an electron from the conduction-band bottom, which frees 4.47 eV. The atoms then move, by 2.0 amu^½ Å in mass-weighted distance, and give 1.23 eV to phonons, so the emission peaks at 3.24 eV. Of that relaxation, 0.46 eV is the correction for the cell's size, mostly for the ions' polarisation beyond it. The motion and its forces are only those within the cell. By the forces that set off that motion, the phonons' mean energy is 86 meV, and so the Huang–Rhys factor is 14. That makes the band 0.77 eV wide at half its height in the cold, and 0.80 eV at 300 K. The two states' parabolas cross 2.1 eV up, which is the classical barrier to capture without light. Any error in HSE06's gap passes into these energies. Stiff modes rule the phonons' mean energy, so the Huang–Rhys factor is a lower bound. The electron is taken from its band's edge, though by this method it first traps itself in this crystal, by 0.32 eV, which would lower the zero-phonon line by as much. In our tests in GaN, this method's emission peaks were 0.15 to 0.9 eV too low.", "This method gives each carrier all of its band edge's move from r²SCAN to HSE06, or none of it, though a carrier may really take a part. Carriers that several atoms near the defect share are given none, which may leave the calculated state too low at a charge of 0 and −1. Carriers in a wide orbital are given all of it, which raises the calculated state by 1.7 eV at a charge of +2 and 0.8 eV at 0, and may be too much. So the energy at a charge of +2 or 0 turns on that, and isn't settled. That leaves the list of stable charges and the level (+1/−1) unsettled.", "These numbers aren't settled, and are only for information. The charges that came out stable are +1, −1 and −2. With the Fermi level at the valence-band top, the formation energy came out at 6.44 eV at a charge of +2 and 5.23 eV at 0. Counted from the valence-band top, the runs put the level (+1/−1) at 0.47 eV.", "O₂ is taken as no richer than at 1000 K and 1 bar, and all else is at 0 K. With the Fermi level less than 2.70 eV below the conduction-band bottom its energy is below zero, so it would form until it had pushed the Fermi level back.", "Only the nearest neighbours are listed, so longer bonds may be left out. HSE06 often makes so wide a gap too narrow, by a few tenths of an eV or, in the widest, by over 2 eV, so levels may lie further from one edge or both than is given, and one just inside the true gap may be missed. The edges' error also passes into the formation energies of charged states, and of those with a shallow or localised carrier.", "Another form of this crystal is 1 meV per atom lower, so this one may be unstable to a distortion that this supercell can't hold."], "on_the_method": {"known_error": "This sort of defect wasn't checked systematically, but donors' levels deeper than 0.1 eV were 0.4 eV from measured ones on average, and anion vacancies' 0.6 eV; formation energies were 0.5 eV off for Schottky and Frenkel pairs, nearly all in halides, and a like calculation of neutral oxygen vacancies was 0.8 eV off."}}, "run_times": {"this_property": ["Our DFT code, r²SCAN single point (20 atoms, 48 k-points): 9 s on 4 vCPUs (AMD EPYC).", "Our DFT code, HSE06 single point with band energies (20 atoms, 30 k-points, bands at 1 k-point): 46 s on 16 vCPUs (AMD EPYC).", "Our DFT code, r²SCAN single point with band energies (20 atoms, 96 k-points, bands at 4 k-points): 13 s on 4 vCPUs (AMD EPYC).", "Our DFT code, r²SCAN DFPT Γ-point phonons, permittivity and Born charges with their ground state (20 atoms, 48 k-points, further k-points of its own for the field's response): 27 s on 16 vCPUs (AMD EPYC).", "pydefect, finite-size charge corrections, 20 runs: 2 to 3 s each on 4 vCPUs (AMD EPYC), summing to 44 s.", "Its runs, timed or not, include those on the perfect crystal, and any on an element, but not those behind its hull of competing phases."]}}